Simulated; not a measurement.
{"formula": "KTlBaF6", "space_group": "P-31c", "property": "Bader charges", "method": {"name": "r²SCAN, with Bader's analysis of the density", "program": "our DFT code", "known_error": "In our tests on over 100 crystals, our DFT code's and VASP's mean charges of an element differed by 0.01 e in the median, and by about 0.3 e at most, in perchlorates, where our DFT code's match a calculation with all the electrons."}, "notes": ["A Bader charge is not an oxidation state: in a salt it's usually smaller, and in an alloy it also counts how the atoms share the space.", "Our own script averages the atoms' charges, and gives any maximum of the density on a bond between two like atoms of a non-metal or metalloid to those atoms.", "The values leave out spin–orbit coupling.", "The remaining notes are on the crystal's structure and ground state.", "The gap of a halide in r²SCAN is typically 25 to 35% too narrow, by our tests."], "values": {"mean_charges_e": {"K": 0.9, "Tl": 1.93, "Ba": 1.76, "F": -0.76}, "mean_basin_volumes_Å3": {"K": 19.6, "Tl": 15.3, "Ba": 27.1, "F": 18.6}}, "structure": {"cell": {"a": 6.308, "c": 10.481}, "sites": [["K", "2c", "1/3", "2/3", 0.25], ["Tl", "2d", "2/3", "1/3", 0.25], ["Ba", "2b", 0, 0, 0], ["F", "12i", 0.0533, 0.3704, 0.636]], "relaxed_in": "r²SCAN", "starting_structure": "a calculated one from the Alexandria database"}, "ground_state": {"method": "r²SCAN", "program": "our DFT code", "energy_above_hull_meV_per_atom": 85, "magnetic_order": "none"}, "notes_on_the_results": {"notes": ["The basins leave out 4% of the cell, where the density is under 0.001 electrons per bohr³."]}, "run_times": {"this_property": ["Our DFT code, r²SCAN single point with Bader charges (18 atoms, 144 k-points): 29 s on 4 vCPUs (Intel Xeon)."]}}